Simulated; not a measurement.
{"conductor": "Mo (bcc)", "boundary": "Σ19 (116)[1-10] symmetric tilt boundary", "disorientation_deg": 26.5, "guest": "Ni", "series": ["The resistance that guests add to the Σ19 (116)[1-10] symmetric tilt boundary of Mo (bcc)", "The resistance that Ni adds to conductors' grain boundaries"], "method": "Landauer transmission at zero bias between two semi-infinite perfect crystals, from plane-wave PAW DFT in our DFT code, in r²SCAN, PBEsol and LAK (the meta-GGA of Lebeda, Aschebrock and Kümmel), all on one structure. The junction's potential comes from a slab of 97 atoms, with about 15 Å or more of each crystal, k-points that span 38 Å or more, a Gaussian smearing of 0.1 eV and no search for lower electronic states. Each crystal's potential comes from a bulk run of its own. The plane waves fade out smoothly around 480 eV in r²SCAN, 360 eV in PBEsol and 570 eV in LAK. The conductance per area, G, is averaged over the electrons' energies at 300 K, with the atoms at rest, and is summed over 1,043 inequivalent k-points in r²SCAN, which the program refined. With G₁ and G₂ the perfect crystals' ballistic conductances, the specific resistance is 1/G − (1/G₁ + 1/G₂)/2, a formula that takes the arriving electrons' directions to be randomised. 1 fΩ m² is 10⁻¹⁵ Ω m². Those sizes and methods are of the cell with 3.27 guests per nm². The clean boundary has the same cutoffs, in its own repeat.", "structure_found_by": "The clean boundary is flat, ordered and at 0 K. 2,052 trials on interatomic potentials, ranked by the learned potential PET-MAD, proposed its forms. r²SCAN relaxed the best in a periodic bicrystal, whose boundaries are about 14 Å apart, and this is the lowest that ended soundly, or the simplest that ties with it. It was then set between two perfect crystals at r²SCAN's lattice, which were held at the offset of that bicrystal's grains, and r²SCAN relaxed the 20 Å between them again, in a slab with about 7 Å or more of each. At 1.63 guests per nm², a learned potential proposed the guest's sites, r²SCAN relaxed 7 of them, and the lowest sound one was taken. Each denser cell starts from that site in a smaller repeat, with no new search, so it needn't be the lowest form at its coverage, and whether it would form wasn't calculated. Every cell was relaxed as a bicrystal with guests at one of its two boundaries, whose grains could part and slide, and then between perfect crystals as the clean one was. The guests are an ordered array, and not a random one. The dilute guest had no moment over 0.1 μB, so no cell has spin.", "tests": "On 15 ordered grain boundaries in 11 conductors, 25 Å of each crystal in the slab changed the resistance by at most 0.5%. Relaxing a region about 10 Å thicker around each of those boundaries changed its resistance by at most 2%. As a second code, SIESTA with TBtrans repeated 200 of our smaller ordered boundaries in PBEsol, on the same structures and by the same formula. Of those, 95 had a guest, and 183 were drawn at random. It gave no result on 2 more. Our DFT code's whole resistance differed from SIESTA's by a median 1.3%, and by at most 20%. In seven null tests, in which the guest was the host's own atom in a shaken supercell, the resistance came within 1.5% of the clean boundary's, and our margin for a real change is twice that. Without the refined run, what the guests add in the main method moved by a median 0.2% of the clean boundary's resistance, and by at most 3%, in 51 cells of 19 cases. A null test at copper's coherent twin was then 3.6% off, so without that run the margin is 7% at a boundary that reflects under a tenth.", "lab_check": "We found no usable measurement of what a known amount of an impurity adds to a boundary's resistance. On elemental metals' clean boundaries this method missed its lab check, as in earlier studies, since real polycrystals resisted up to several times as much.", "the_dilute_site": {"about": "In r²SCAN, PBEsol and RPBE, on r²SCAN's structures, scaled to each method's lattice, at a fixed length and at 0 K. A negative energy favours the boundary over the guest's lowest site in the bulk. In 20 tests, twice the area moved such an energy by about 0.04 eV on average (3 to 6% of the mean size), and by 0.2 eV at most. The lab check above isn't of these energies.", "sort": "in place of Mo", "distance_from_the_boundary's_plane_A": 0.55, "segregation_energy_eV": {"r²SCAN": -1.76, "PBEsol": -1.71, "RPBE": -1.51}}, "by_coverage": [{"guests_per_nm2": 1.63, "guests'_spacing_along_their_rows_and_between_those_A": [8.2, 7.5], "doubts": ["Some of these results are doubtful; see the notes after them."], "results": {"r²SCAN": {"specific_resistance_fOhm_m2": 0.765, "conductance_per_fOhm_m2": 0.6348, "perfect_crystal's_ballistic_conductance_per_fOhm_m2": 1.23, "percent_of_channels_reflected": 48.6, "program's_estimate_of_the_k_sum's_error_in_the_conductance_percent": 0.8}, "PBEsol": {"specific_resistance_fOhm_m2": 0.74, "conductance_per_fOhm_m2": 0.655, "perfect_crystal's_ballistic_conductance_per_fOhm_m2": 1.27, "percent_of_channels_reflected": 48.5, "program's_estimate_of_the_k_sum's_error_in_the_conductance_percent": 0.9}, "LAK": {"specific_resistance_fOhm_m2": 0.798, "conductance_per_fOhm_m2": 0.6107, "perfect_crystal's_ballistic_conductance_per_fOhm_m2": 1.19, "percent_of_channels_reflected": 48.7, "program's_estimate_of_the_k_sum's_error_in_the_conductance_percent": 0.8}}, "clean_boundary's_specific_resistance_fOhm_m2": {"r²SCAN": 0.851, "PBEsol": 0.82, "LAK": 0.897}, "added_resistance_fOhm_m2": {"r²SCAN": -0.086, "PBEsol": -0.08, "LAK": -0.099}, "added_as_percent_of_the_clean": {"r²SCAN": -10, "PBEsol": -10, "LAK": -11}, "agreement": "All 3 methods with a value have it lower the resistance, by 10% to 11%.", "in_r²SCAN": {"guest's_neighbours_within_1.25_times_its_shortest_bonds_A": {"Mo": [2.47, 2.52, 2.57, 2.59, 2.59, 2.59, 2.59, 2.72, 2.73, 3.01, 3.01]}, "widening_over_the_clean_boundary_A": -0.18, "grains'_slide_from_the_start_A": 0.06, "largest_change_in_a_distance_under_3.5_A_from_the_start_A": 0.17, "guest's_Bader_charge_e": -0.77}, "notes_on_the_results": {"doubts": ["In r²SCAN and PBEsol and LAK this cell or the clean one lacks the second, refined self-consistent run, so their difference is less sure."]}}, {"guests_per_nm2": 3.27, "guests'_spacing_along_their_rows_and_between_those_A": [4.5, 6.9], "doubts": ["Some of these results are doubtful; see the notes after them."], "results": {"r²SCAN": {"specific_resistance_fOhm_m2": 0.747, "conductance_per_fOhm_m2": 0.6433, "perfect_crystal's_ballistic_conductance_per_fOhm_m2": 1.24, "percent_of_channels_reflected": 48.0, "program's_estimate_of_the_k_sum's_error_in_the_conductance_percent": 0.7}, "PBEsol": {"specific_resistance_fOhm_m2": 0.712, "conductance_per_fOhm_m2": 0.6678, "perfect_crystal's_ballistic_conductance_per_fOhm_m2": 1.27, "percent_of_channels_reflected": 47.6, "program's_estimate_of_the_k_sum's_error_in_the_conductance_percent": 0.7}, "LAK": {"specific_resistance_fOhm_m2": 0.791, "conductance_per_fOhm_m2": 0.6139, "perfect_crystal's_ballistic_conductance_per_fOhm_m2": 1.19, "percent_of_channels_reflected": 48.6, "program's_estimate_of_the_k_sum's_error_in_the_conductance_percent": 0.8}}, "clean_boundary's_specific_resistance_fOhm_m2": {"r²SCAN": 0.851, "PBEsol": 0.82, "LAK": 0.897}, "added_resistance_fOhm_m2": {"r²SCAN": -0.104, "PBEsol": -0.107, "LAK": -0.105}, "added_as_percent_of_the_clean": {"r²SCAN": -12, "PBEsol": -13, "LAK": -12}, "agreement": "All 3 methods with a value have it lower the resistance, by 12% to 13%.", "in_r²SCAN": {"guest's_neighbours_within_1.25_times_its_shortest_bonds_A": {"Mo": [2.49, 2.5, 2.57, 2.58, 2.58, 2.58, 2.58, 2.68, 2.69, 3.03, 3.03]}, "widening_over_the_clean_boundary_A": -0.33, "grains'_slide_from_the_start_A": 0.13, "largest_change_in_a_distance_under_3.5_A_from_the_start_A": 0.27, "guest's_Bader_charge_e": -0.74}, "notes_on_the_results": {"doubts": ["In r²SCAN and PBEsol and LAK this cell or the clean one lacks the second, refined self-consistent run, so their difference is less sure."]}}], "the_boundary": {"about": "In r²SCAN, for the clean boundary in the periodic bicrystal. A bond joins atoms within 3.8 Å. An atom is disturbed if its neighbours lie, as a root mean square, over a tenth of the shortest bond from their places in either grain.", "lattice_constants_A": [3.151, 3.151, 3.151], "energy_J_m2": 2.155, "excess_volume_A3_per_A2": 0.3, "repeat's_area_A2": 30.6, "the_boundary's_plane_is": "no mirror or glide plane", "disturbed_atoms_per_nm2": 32.7, "net_bonds_missing_per_nm2": 13.1, "shortest_distances_A": {"bicrystal": {"Mo–Mo": 2.55}, "bulk": {"Mo–Mo": 2.73}}}, "structure_at_3.27_guests_per_nm2": {"guest's_place_among_the_atoms_between_counted_from_0": 19, "repeat_in_the_plane_A": [[4.4559, 0.0, 0.0], [0.0, 6.867, 0.0]], "lower_crystal": {"fills_the_heights_below_A": 4.002, "vectors_A": [[-4.4559, 0.0, 0.0], [0.0, -6.867, 0.0], [2.2279, 2.1685, 0.5111]], "atoms_A": [["Mo", 3.343, 3.52, 6.813]]}, "atoms_between_A": [["Mo", 1.115, 6.411, 4.259], ["Mo", 3.343, 1.715, 4.764], ["Mo", 1.115, 3.883, 5.28], ["Mo", 3.343, 6.053, 5.792], ["Mo", 1.115, 1.349, 6.307], ["Mo", 3.343, 3.519, 6.813], ["Mo", 1.115, 5.687, 7.32], ["Mo", 3.343, 0.981, 7.846], ["Mo", 1.115, 3.156, 8.344], ["Mo", 3.343, 5.329, 8.852], ["Mo", 1.115, 0.62, 9.401], ["Mo", 3.343, 2.793, 9.872], ["Mo", 1.115, 4.982, 10.354], ["Mo", 3.343, 0.255, 10.946], ["Mo", 1.115, 2.41, 11.391], ["Mo", 3.343, 4.637, 11.869], ["Mo", 1.115, 6.791, 12.584], ["Mo", 3.343, 2.013, 12.914], ["Mo", 1.115, 4.318, 13.212], ["Ni", 3.343, 3.964, 14.469], ["Mo", 3.343, 6.53, 14.475], ["Mo", 1.115, 1.905, 14.469], ["Mo", 1.115, 4.307, 15.725], ["Mo", 3.343, 2.005, 16.022], ["Mo", 1.115, 6.781, 16.348], ["Mo", 3.343, 4.629, 17.068], ["Mo", 1.115, 2.401, 17.549], ["Mo", 3.343, 0.246, 17.987], ["Mo", 1.115, 4.971, 18.584], ["Mo", 3.343, 2.78, 19.067], ["Mo", 1.115, 0.611, 19.534], ["Mo", 3.342, 5.317, 20.089], ["Mo", 1.115, 3.144, 20.594], ["Mo", 3.343, 0.97, 21.089], ["Mo", 1.115, 5.676, 21.621], ["Mo", 3.343, 3.508, 22.123], ["Mo", 1.115, 1.337, 22.63], ["Mo", 3.343, 6.04, 23.151], ["Mo", 1.115, 3.866, 23.658]], "upper_crystal": {"fills_the_heights_above_A": 23.912, "vectors_A": [[4.4559, 0.0, 0.0], [0.0, 6.867, 0.0], [-2.2279, -2.1685, 0.5111]], "atoms_A": [["Mo", 1.115, 3.144, 20.59]]}}, "run_times": ["r²SCAN relaxation between two leads, in our DFT code (67 atoms): 13 s on one H200.", "r²SCAN relaxation of a bicrystal and its third vector, in our DFT code (108 atoms): 310 s on 32 vCPUs (AMD EPYC 9755).", "r²SCAN relaxation of a bicrystal and its third vector, in our DFT code (108 atoms): 14 s on one H100.", "r²SCAN relaxation between two leads, in our DFT code, 2 runs (67 to 134 atoms): 120 to 388 s each on 32 vCPUs (AMD EPYC 9755).", "r²SCAN transmission in our DFT code, 2 runs (97 to 194 atoms): 121 to 281 s each on one H100.", "PBEsol transmission in our DFT code, 3 runs (97 to 194 atoms): 64 to 216 s each on one H100.", "LAK transmission in our DFT code, 2 runs (97 to 194 atoms): 148 to 380 s each on one H100.", "r²SCAN transmission in our DFT code (97 atoms): 1,098 s on 32 vCPUs (AMD EPYC 9755).", "LAK transmission in our DFT code (97 atoms): 2,414 s on 32 vCPUs (Intel Xeon).", "r²SCAN relaxation of a bicrystal and its third vector, in our DFT code, 2 runs (54 atoms): 217 to 327 s each on 16 vCPUs (Intel Xeon)."]}